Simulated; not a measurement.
{"formula": "In7AlSb8", "space_group": "F-43m", "property": "core-level binding energy in X-ray photoemission", "of": {"line": "Al 2p3/2"}, "method": {"name": "HSE06 without the valence electrons' spin–orbit coupling, with a core electron taken out of one atom in a supercell of 64 atoms, and the valence electrons relaxed (ΔSCF)", "program": "dft", "known_error": "In our tests without moments, this calculation in HSE06 missed 25 measured lines of B to Ti by 0.45 eV on average, mostly on the low side."}, "notes": ["The hole leaves the supercell charged. The DFT code adds 0.11 eV for its periodic images, with the electrons' permittivity of 14.4 that it gives in r²SCAN.", "Counted from the valence band's top, an energy tells as much of that top as of the atom's charge, and a spectrum that is counted from the Fermi level would lie higher.", "If the valence band's top is mainly of the p states of Sb, spin–orbit coupling would raise it, and the energy with it, by tenths of an eV.", "The energies are the calculation's own, with no measured line to set their scale. In the supercell, the DFT code's search for a lower state of the electrons was off. Satellites, vibrations and surfaces are left out.", "The remaining notes are on the crystal's structure and ground state.", "The ground state's two gaps alone don't show whether spin–orbit coupling has inverted the bands.", "With spin–orbit coupling a gap in r²SCAN+rVV10 is usually too narrow, unless the bands are inverted, so it needn't be nearer the real one than the gap without."], "caution": "The crystal's structure or ground state is in some doubt; see the notes after the results.", "values": {"binding_energy_from_the_valence_band_top_eV": 73.31, "counted_from": "the valence band's top"}, "structure": {"cell": {"a": 12.947}, "sites": [["In", "4a", 0, 0, 0], ["In", "24g", 0.0008, 0.25, 0.25], ["Al", "4b", 0.5, 0.5, 0.5], ["Sb", "16e", 0.3792, 0.3792, 0.3792], ["Sb", "16e", 0.875, 0.875, 0.875]], "relaxed_in": "r²SCAN+rVV10", "starting_structure": "an ordered model of a disordered alloy, made by putting other elements into a structure from the Materials Project or the Crystallography Open Database and relaxing it with the learned potential PET-OMat"}, "ground_state": {"method": "r²SCAN+rVV10", "program": "dft", "energy_above_hull_meV_per_atom": 5, "magnetic_order": "none"}, "notes_on_the_results": {"notes": ["The same calculation in plain r²SCAN gives 74.94 eV. Part of that difference is the core's own, and alike in all of the element's crystals.", "The remaining notes are on the crystal's structure and ground state.", "In r²SCAN+rVV10, a gap as narrow as this crystal's is often half the real one, or less."]}, "run_times": {"this_property": ["HSE06 single point (16 atoms, 16 k-points): 28 s on 16 vCPUs (AMD EPYC).", "r²SCAN DFPT permittivity and Born charges with their ground state (16 atoms, 4×4×4 k-mesh, 7×7×7 k-mesh for the density and further k-points of its own for the field's response): 1.7 min on 16 vCPUs (AMD EPYC).", "pydefect, image-charge correction: 2 s on 4 vCPUs (Intel Xeon).", "HSE06 ΔSCF core-level binding energy from a ground state and a spin-polarised core-hole run (64 atoms, 4 k-points): 33 min on 32 vCPUs (Intel Xeon).", "r²SCAN+rVV10 single point (16 atoms, 16 k-points): 12 s on 4 vCPUs (AMD EPYC).", "r²SCAN single point (16 atoms, 16 k-points): 10 s on 4 vCPUs (AMD EPYC).", "r²SCAN ΔSCF core-level binding energy from a ground state and a spin-polarised core-hole run (64 atoms, 4 k-points): 90 s on 16 vCPUs (AMD EPYC).", "Together these used 18 vCPU-hours."]}}